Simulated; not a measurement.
{"formula": "Sr2CuO2Br", "space_group": "R-3m", "property": "shifts of the vibrations at Γ with pressure", "method": {"name": "harmonic modes at Γ, from force constants by perturbation theory in r²SCAN, in cells with 2% less and more volume, with the shape and atoms relaxed", "program": "The DFT code, with our own scripts for the modes and their slopes", "known_error": "In our tests on 14 insulators without moments, half of 62 measured slopes, all under 10 cm⁻¹ per GPa, were met within 0.4, and nine in ten within 1.1."}, "notes": ["A Grüneisen parameter is −d ln ν/d ln V, and a slope is that times the frequency over the bulk modulus, both at zero pressure and 0 K.", "In our tests, two codes' Grüneisen parameters differed by up to 0.15 for lines above 170 cm⁻¹, and mostly by up to 0.4 for those from 90 to 150, and none under 90 was compared. For a line near 90 cm⁻¹ that pressure softens fast, they were −5.9 and −4.4.", "Polar modes are taken at their transverse frequencies.", "The remaining notes are on the crystal's structure and ground state.", "r²SCAN puts Cu's and Ag's filled d levels too high, so such a compound's gap is typically 0.8 to 1.5 eV too narrow, and can close."], "structure": {"cell": {"a": 4.043, "c": 28.322}, "sites": [["Sr", "6c", 0, 0, 0.2475], ["Cu", "3a", 0, 0, 0], ["O", "6c", 0, 0, 0.0633], ["Br", "3b", 0, 0, 0.5]], "relaxed_in": "r²SCAN", "starting_structure": "a measured one from the Crystallography Open Database"}, "values": {"highest_mode_slope_cm-1_per_GPa": 7.0, "highest_mode_gruneisen_parameter": 0.58, "least_gruneisen_parameter_of_modes_from_50_cm-1": 0.4, "modes": [{"frequency_cm-1": 58, "symmetry": "Eg", "allowed_in": "Raman", "gruneisen_parameter": 1.4, "slope_cm-1_per_GPa": 1.5, "kinetic_energy_and_motion": "Sr 85%"}, {"frequency_cm-1": 80, "symmetry": "Eu", "allowed_in": "infrared", "gruneisen_parameter": 3.1, "slope_cm-1_per_GPa": 4.6, "kinetic_energy_and_motion": "Br 77%"}, {"frequency_cm-1": 129, "symmetry": "A2u", "allowed_in": "infrared", "gruneisen_parameter": 2.8, "slope_cm-1_per_GPa": 6.7, "kinetic_energy_and_motion": "Br 77%, Sr 19%"}, {"frequency_cm-1": 136, "symmetry": "Eu", "allowed_in": "infrared", "gruneisen_parameter": 0.4, "slope_cm-1_per_GPa": 1.1, "kinetic_energy_and_motion": "Cu 70%, Sr 29%"}, {"frequency_cm-1": 146, "symmetry": "A1g", "allowed_in": "Raman", "gruneisen_parameter": 1.0, "slope_cm-1_per_GPa": 2.8, "kinetic_energy_and_motion": "Sr 99%"}, {"frequency_cm-1": 165, "symmetry": "A2u", "allowed_in": "infrared", "gruneisen_parameter": 0.6, "slope_cm-1_per_GPa": 1.8, "kinetic_energy_and_motion": "Cu 48%, Sr 31%, O 20%; shifts CuO₂ groups"}, {"frequency_cm-1": 315, "symmetry": "Eg", "allowed_in": "Raman", "gruneisen_parameter": 1.79, "slope_cm-1_per_GPa": 10.6, "kinetic_energy_and_motion": "O 85%; turns CuO₂ groups"}, {"frequency_cm-1": 349, "symmetry": "Eu", "allowed_in": "infrared", "gruneisen_parameter": 1.39, "slope_cm-1_per_GPa": 9.1, "kinetic_energy_and_motion": "O 89%; bends CuO₂ groups"}, {"frequency_cm-1": 621, "symmetry": "A1g", "allowed_in": "Raman", "gruneisen_parameter": 0.53, "slope_cm-1_per_GPa": 6.2, "kinetic_energy_and_motion": "O 99%; stretches Cu–O symmetrically"}, {"frequency_cm-1": 646, "symmetry": "A2u", "allowed_in": "infrared", "gruneisen_parameter": 0.58, "slope_cm-1_per_GPa": 7.0, "kinetic_energy_and_motion": "O 70%, Cu 30%; stretches Cu–O antisymmetrically"}], "bulk_modulus_GPa": 53, "percent_change_of_axes_for_1_percent_of_volume": {"a": 0.31, "c": 0.37}}, "ground_state": {"method": "r²SCAN", "program": "dft", "energy_above_hull_meV_per_atom": 0, "magnetic_order": "none"}, "notes_on_the_results": {"notes": ["A separate calculation of its harmonic spectrum, by frozen waves, found no imaginary mode at its own wavevectors."]}, "run_times": {"this_property": ["r²SCAN relaxation in a fixed cell, 5 runs (6 atoms, 392 k-points): from 10 s (1 step) to 18 s (4 steps) on 4 vCPUs (AMD EPYC), summing to 72 s.", "r²SCAN DFPT Γ-point phonons with their ground state, 3 runs (6 atoms, 121 k-points): 13 to 21 s each on 16 vCPUs (Intel Xeon), summing to 52 s.", "Together these used 19 vCPU-minutes."]}}